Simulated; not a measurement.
{"formula": "HgPdF4", "space_group": "P2_1/c", "property": "orbital make-up of the electronic states", "method": {"name": "r²SCAN, with Löwdin's projections of the states", "program": "our DFT code", "known_error": "In our tests on 61 crystals, our DFT code and VASP agreed within 0.05 eV on a centre and 1 point on a share nine times in ten, but another choice of orbitals often changes a share by 10 to 60% of itself, and typically moves a centre by 0.1 eV, or by 0.3 for an early metal's d and 0.7 for a metal's p."}, "notes": ["Our DFT code projects the states on free atoms' orbitals, made orthogonal by Löwdin's method, and our own script averages over energy, so counts and shares are approximate.", "A shell's centre is the mean energy of the middle 80% of its filled states, over all its element's atoms, and its marks are the means around their 10% and 90% points. Its count includes its share of the bonds, so a formally empty shell has one too.", "What a shell has below the lowest energy that is counted, as in the 2s bands of N, O and F, is left out, so its count can be short.", "Energies are from the valence-band top, and states are counted down to −12 eV, or −17 for Hg 5d. A shell may have gaps between its marks, so its centre is a mean and needn't be a level. Weight in a distant band can pull a mark far out, and the centre too.", "The shares of the highest filled and the lowest empty state are means over any states that are degenerate with them. Those within 0.3 eV can differ, since a flatter band nearby can outweigh that state.", "These states are calculated without spin–orbit coupling, which would split Hg 5d.", "The remaining notes are on the crystal's structure and ground state.", "With spin–orbit coupling a gap in r²SCAN is usually too narrow, so it needn't be nearer the real one than the gap without.", "r²SCAN can choose the wrong magnetic order, or give one to a crystal that really has none."], "caution": "Some of these results are doubtful; see the notes after them.", "structure": {"cell": {"a": 5.493, "b": 5.458, "c": 5.58, "beta": 92.07}, "sites": [["Hg", "2a", 0, 0, 0], ["Pd", "2d", 0.5, 0, 0.5], ["F", "4e", 0.1673, 0.1689, 0.3652], ["F", "4e", 0.3429, 0.6891, 0.3009]], "relaxed_in": "r²SCAN", "starting_structure": "a calculated one from the Materials Project"}, "values": {"filled_shells": {"Hg 5d": {"electrons_per_atom": 9.9, "centre_eV": -5.05, "lower_mark_eV": -6.6, "upper_mark_eV": -2.6}, "Pd 4d": {"electrons_per_atom": 8.3, "centre_eV": -1.69, "lower_mark_eV": -5.1, "upper_mark_eV": -0.4}, "F 2p": {"electrons_per_atom": 5.7, "centre_eV": -4.02, "lower_mark_eV": -6.1, "upper_mark_eV": -1.8}}, "shares_within_0.3_eV_of_the_valence_band_top_percent": {"Pd 4d": 58, "F 2p": 37, "Hg 5d": 2, "the rest": 3}, "shares_within_0.3_eV_of_the_conduction_band_bottom_percent": {"F 2p": 12, "Pd 4d": 4, "Hg 5d": 2, "the rest": 82}, "shares_of_the_highest_filled_state_percent": {"Pd 4d": 57, "F 2p": 36, "Hg 5d": 3, "the rest": 3}, "shares_of_the_lowest_empty_state_percent": {"F 2p": 10, "Pd 4d": 3, "Hg 5d": 2, "the rest": 84}}, "ground_state": {"method": "r²SCAN", "program": "our DFT code", "energy_above_hull_meV_per_atom": 14, "magnetic_order": "antiferromagnetic"}, "notes_on_the_results": {"notes": ["The rest of the states lies in shells that aren't named, such as most elements' outer s, or in no orbital, as between the atoms. At the conduction-band bottom it is so large that the named shells are a poor description. Most metals' empty p shells aren't projected on, so their neighbours' counts and shares take in part of that weight.", "The remaining notes are on the crystal's structure and ground state.", "Without a U, the gap in r²SCAN of a compound with moments on an open d shell can be several times too narrow."]}, "run_times": {"this_property": ["Our DFT code, r²SCAN single point with density of states (12 atoms, 5×5×5 k-mesh, 10×10×10 k-mesh for the density of states, spin-polarised): 1.8 min on 16 vCPUs (Intel Xeon)."]}}